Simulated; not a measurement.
{"formula": "CsCuUS3", "space_group": "Cmcm", "property": "Bader charges", "method": {"name": "r²SCAN+rVV10, with Bader's analysis of the density", "program": "our DFT code", "known_error": "In our tests on over 100 crystals, our DFT code's and VASP's mean charges of an element differed by 0.01 e in the median, and by about 0.3 e at most, in perchlorates, where our DFT code's match a calculation with all the electrons."}, "notes": ["A Bader charge is not an oxidation state: in a salt it's usually smaller, and in an alloy it also counts how the atoms share the space.", "Our own script averages the atoms' charges, and gives any maximum of the density on a bond between two like atoms of a non-metal or metalloid to those atoms.", "The values leave out spin–orbit coupling.", "The remaining notes are on the crystal's structure and ground state.", "A partly filled 5f shell has several states in r²SCAN, and a calculation can end in one that is up to 0.1 eV per atom above the lowest, with another gap and another ranking of the magnetic orders.", "The ground state's moments on uranium are the spins alone, without the orbital moments that spin–orbit coupling brings. The real moments on uranium, and their order, may be quite different, or they may vanish.", "r²SCAN puts the filled 5f levels of uranium too high and the empty ones too low, so the real gap may be much wider than r²SCAN's.", "r²SCAN+rVV10 can choose the wrong magnetic order, or give one to a crystal that really has none."], "caution": "The crystal's structure or ground state is in some doubt; see the notes after the results.", "values": {"mean_charges_e": {"Cs": 0.82, "Cu": 0.46, "U": 2.07, "S": -1.11}, "mean_basin_volumes_Å3": {"Cs": 35.9, "Cu": 13.4, "U": 19.3, "S": 29.3}}, "structure": {"cell": {"a": 3.979, "b": 15.177, "c": 10.36}, "sites": [["Cs", "4c", 0, 0.2606, 0.25], ["Cu", "4c", 0, 0.5364, 0.25], ["U", "4a", 0, 0, 0], ["S", "4c", 0, 0.9495, 0.25], ["S", "8f", 0, 0.3843, 0.5613]], "relaxed_in": "r²SCAN+rVV10", "starting_structure": "a measured one from the Crystallography Open Database"}, "ground_state": {"method": "r²SCAN+rVV10", "program": "our DFT code", "energy_above_hull_meV_per_atom": 0, "magnetic_order": "ferromagnetic", "kind_of_order_is_decided_in_this_method": false}, "notes_on_the_results": {"notes": ["The remaining notes are on the crystal's structure and ground state.", "The magnetic order is undecided, since the states that were compared may fill their orbitals differently."]}, "run_times": {"this_property": ["Our DFT code, r²SCAN+rVV10 single point with Bader charges (12 atoms, 375 k-points, spin-polarised): 6.0 min on 16 vCPUs (AMD EPYC)."]}}